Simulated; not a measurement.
{"formula": "Li8Ti4O11", "space_group": "P1", "property": "relaxed structure and formation energy", "method": {"name": "r²SCAN+U (U = 1.4 eV on Ti)", "program": "dft", "known_error": "On oxides and halides with a U in our tests, it missed measured formation enthalpies by 0.03 eV per atom and volumes by 1% on average. Its competing phases and elements may have used any of our builds. Put on one zero, their energies agreed within 0.13 meV per atom in nine of ten, but about one magnetic run in fifty ended in another state."}, "notes": ["A learned potential took the relaxation's first steps, and DFT finished it. No distortion of lower symmetry was looked for, except any that an order of spins or orbitals brings, so the crystal may be unstable against one.", "The hull is built from a list of measured and predicted phases of these elements, in the same method. Most of those were relaxed by a learned potential and then loosely by DFT, which in a few left the potential's cell as it was.", "The energies of the metals with a U, and of O₂, F₂ and Cl₂, each have a shift that is fitted to measured formation enthalpies.", "A label such as Li1 counts that element's sites, in the structure's order.", "The formation energy is relative to bcc Li, Ti's fitted energy and O₂'s fitted energy.", "Our list of phases has no other structure of this formula, so none was compared.", "In our tests on oxides, the gap in r²SCAN with a U missed measured ones by 0.5 eV on average, and was about as often too wide as too narrow."], "caution": "Some of these results are doubtful; see the notes after them.", "values": {"formation_energy_eV_per_atom": -2.725, "energy_above_hull_meV_per_atom": 40, "band_gap_eV": 0.87, "density_g_per_cm3": 3.3, "volume_Å3_per_atom": 9.27, "magnetic_order": "none", "list_of_orders": [{"order": "spins opposed in none of the Ti1–Ti1 pairs at 5.05 Å, all at 5.11 Å and none at 8.83 Å (0.6 μB on Ti)", "energy_meV_per_magnetic_atom": -4.8}, {"order": "spins opposed in none of the Ti1–Ti1 pairs at 5.05 Å, all at 5.11 Å and all at 8.83 Å (0.6 μB on Ti)", "energy_meV_per_magnetic_atom": -4.4}, {"order": "spins opposed in none of the Ti1–Ti1 pairs at 5.05 Å, none at 5.11 Å and all at 8.83 Å (0.7 μB on Ti)", "energy_meV_per_magnetic_atom": -0.4}, {"order": "parallel spins (0.7 μB on Ti)", "energy_meV_per_magnetic_atom": 0}, {"order": "spins opposed in all of the Ti1–Ti1 pairs at 5.05 Å, all at 5.11 Å and none at 8.83 Å (0.5 μB on Ti)", "energy_meV_per_magnetic_atom": 41}], "dimensions_of_bonding": 3, "is_polar": true, "nearest_neighbours_Å": {"Ti–O": 1.91, "Li–O": 1.95}, "neighbours": {"Li1 and Li6": "5 O at 1.95 to 2.30 Å [LiO₅ square pyramid]", "Li2, Li4, Li5 and Li7": "6 O at 2.03 to 2.24 Å [LiO₆ octahedron, uneven bonds, angles 81 to 97°]", "Li3": "5 O at 1.96 to 2.18 Å [LiO₅ square pyramid]", "Li8": "5 O at 2.05 to 2.31 Å [LiO₅ square pyramid]", "Ti1 and Ti3": "5 O at 1.91 to 2.05 Å, 8 Li at 2.85 to 3.05 Å and 3 Ti at 2.90 to 2.94 Å", "Ti2 and Ti4": "6 O at 1.91 to 2.02 Å [TiO₆ octahedron, angles 82 to 94°]", "O1, O2, O3, O4, O5, O7, O8, O9, O10 and O11": "2 Ti at 1.91 to 2.05 Å and 4 Li at 1.95 to 2.31 Å", "O6": "4 Li at 1.98 to 2.19 Å and 2 Ti at 1.99 Å"}, "shortest_distances_of_other_pairs_Å": {"Li–Li": 2.73}, "lowest_mixture_of_other_formulas": [{"formula": "Li6Ti2O7", "space_group": "C2/c", "share_of_atoms": 0.652, "formation_energy_eV_per_atom": -2.714, "structure_is_from": "the Materials Project"}, {"formula": "LiTiO2", "space_group": "C2/c", "share_of_atoms": 0.348, "formation_energy_eV_per_atom": -2.861, "structure_is_from": "the Materials Project"}], "energy_above_that_mixture_meV_per_atom": 40}, "structure": {"cell": {"a": 5.033, "b": 5.1, "c": 8.791, "alpha": 73.61, "beta": 83.7, "gamma": 80.71}, "sites": [["Li", "1a", 0, 0, 0], ["Li", "1a", -0.0026, 0.708, 0.3176], ["Li", "1a", 0.2532, 0.4555, 0.0789], ["Li", "1a", 0.4833, 0.8753, 0.1468], ["Li", "1a", 0.4949, 0.535, 0.4857], ["Li", "1a", 0.5362, 0.1949, 0.8145], ["Li", "1a", 0.748, 0.9582, 0.564], ["Li", "1a", 0.9791, 0.3992, 0.6269], ["Ti", "1a", 0.2413, 0.8067, 0.7349], ["Ti", "1a", 0.2478, 0.1165, 0.4016], ["Ti", "1a", 0.7447, 0.6226, 0.8979], ["Ti", "1a", 0.7496, 0.2902, 0.2302], ["O", "1a", 0.1112, 0.0856, 0.2018], ["O", "1a", 0.1346, 0.7698, 0.5241], ["O", "1a", 0.3441, 0.162, 0.5959], ["O", "1a", 0.3739, 0.8397, 0.9234], ["O", "1a", 0.3916, 0.4676, 0.2761], ["O", "1a", 0.5942, 0.5799, 0.7079], ["O", "1a", 0.608, 0.9469, 0.3466], ["O", "1a", 0.6561, 0.2632, 0.0225], ["O", "1a", 0.8634, 0.6404, 0.0981], ["O", "1a", 0.8798, 0.9748, 0.7813], ["O", "1a", 0.8845, 0.3301, 0.4222]], "relaxed_in": "r²SCAN+U (U = 1.4 eV on Ti)", "before_relaxation": {"source": "a calculated one from the Open Quantum Materials Database", "space_group": "P1", "cell": {"a": 5.026, "b": 5.068, "c": 8.747, "alpha": 73.61, "beta": 83.87, "gamma": 80.75}, "sites": [["Li", "1a", 0, 0, 0], ["Li", "1a", 0.0009, 0.6988, 0.3202], ["Li", "1a", 0.2541, 0.4455, 0.0806], ["Li", "1a", 0.4827, 0.8681, 0.1504], ["Li", "1a", 0.499, 0.5321, 0.4869], ["Li", "1a", 0.5288, 0.1904, 0.8148], ["Li", "1a", 0.7484, 0.946, 0.5685], ["Li", "1a", 0.9765, 0.3872, 0.638], ["Ti", "1a", 0.2445, 0.8008, 0.7357], ["Ti", "1a", 0.2457, 0.1108, 0.4057], ["Ti", "1a", 0.7396, 0.6187, 0.9037], ["Ti", "1a", 0.7478, 0.2796, 0.2353], ["O", "1a", 0.1121, 0.0795, 0.2021], ["O", "1a", 0.1319, 0.7566, 0.5277], ["O", "1a", 0.3483, 0.156, 0.6033], ["O", "1a", 0.3735, 0.831, 0.9296], ["O", "1a", 0.3895, 0.466, 0.2794], ["O", "1a", 0.5971, 0.5729, 0.708], ["O", "1a", 0.6097, 0.9324, 0.3522], ["O", "1a", 0.6487, 0.2541, 0.0248], ["O", "1a", 0.8676, 0.6355, 0.1018], ["O", "1a", 0.8806, 0.9713, 0.7849], ["O", "1a", 0.8816, 0.322, 0.4292]]}}, "notes_on_the_results": {"notes": ["Through its 5 to 6 O, each Li shares edges with 4 to 8 Li and 2 to 6 Ti, and corners with 2 to 7 Li (Li–O–Li 92 to 178°) and 0 to 6 Ti. Through their 5 O, Ti1 and Ti3 each share edges with 6 Li and 2 Ti, and corners with 8 Li and 1 Ti (Ti–O–Ti 95°). Through their 6 O, Ti2 and Ti4 each share edges with 9 Li and 3 Ti, and corners with 6 Li.", "This is the lowest state found from nine collinear starts. The list's distances and energies, per magnetic atom, are from rougher runs with fewer k-points, on the structure relaxed from parallel spins. With the two compared states relaxed and with the full k-points, this state lies 13.4 meV per magnetic atom below parallel spins. Of the final runs with clear moments, the lowest is antiferromagnetic, with moments of up to 0.6 μB, and lies 8.6 meV per magnetic atom above the ground state. The list leaves out further states, from +41 up. The atoms that count as magnetic here are 1/4 of the Ti.", "Occupations of the d shells' natural orbitals, out of 1 for each spin, with U = 1.4 eV on Ti: Ti1, 0.45, 0.28, 0.16 × 2, 0.13 in both spins; Ti2, 0.30 × 2, 0.19, 0.17 × 2 in both spins; Ti3, 0.47, 0.28, 0.16, 0.15, 0.13 in both spins; Ti4, 0.30 × 2, 0.18, 0.17 × 2 in both spins.", "Whether the band gap is direct is left open, since the calculated cell is nearly 2 copies of a smaller one, whose bands it folds together."]}, "run_times": {"relaxation_and_ground_state": ["The learned potential PET-MAD, first guess at the structure, which DFT may not use (23 atoms): 14 s on 4 vCPUs (AMD EPYC).", "r²SCAN+U single point, 21 runs: from 6 s (23 atoms, 108 k-points, light settings) to 2.8 min (23 atoms, 256 k-points, spin-polarised) on 16 vCPUs, summing to 21 min.", "r²SCAN+U search for the lowest filling of the orbitals (23 atoms, 18 k-points, spin-polarised, light settings): 3.3 min on 4 vCPUs (Intel Xeon).", "r²SCAN+U relaxation, 2 runs (23 atoms, 108 k-points): 39 s (8 steps) and 2.5 min (spin-polarised, 16 steps) on 16 vCPUs (Intel Xeon).", "r²SCAN+U single point with band energies, 3 runs (23 atoms, 192 k-points): from 15 s (bands at 45 k-points) to 90 s (bands at 348 k-points) on 16 vCPUs, summing to 2.1 min.", "Together these used 7.2 vCPU-hours."]}}